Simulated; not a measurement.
{"formula": "CaCo2Si4O12", "space_group": "C2", "property": "refractive index and optical absorption", "method": {"name": "r²SCAN+U by independent particles, moved to HSE06's gap, without excitons, local fields, phonons or spin–orbit coupling", "program": "dft", "known_error": "We have no test on magnets, and in our tests on 54 other crystals with direct gaps over 1.2 eV, it missed the refractive index measured below the gap by 3% on average."}, "notes": ["In a magnet one shift for all transitions is crude, and those within an ion's own shell, which colour many such crystals, are missing.", "The onsets share the error of HSE06's gap. In our tests on 44 magnetic insulators of 3d metals, HSE06 missed the measured gap, mostly an edge of absorption, by 0.7 eV on average, and was usually too wide.", "Coordinates of k are in the reciprocal axes of the conventional cell.", "The remaining notes are on the crystal's structure and ground state.", "In our tests on oxides, the gap in r²SCAN with a U missed measured ones by 0.5 eV on average, and was about as often too wide as too narrow.", "r²SCAN+U can choose the wrong magnetic order, or give one to a crystal that really has none."], "values": {"refractive_index_at_long_wavelengths": 1.83, "electronic_permittivity": 3.36, "refractive_index_at_589_nm": 1.9, "refractive_index_at_589_nm_by_polarisation": {"nearly perpendicular to the ab plane": 1.87, "along b": 1.9, "at 7° from a": 1.95}, "birefringence_at_long_wavelengths": 0.055, "birefringence_at_589_nm": 0.079, "abbe_number": 13, "onset_of_direct_absorption_at_1_per_μm_eV": 3.04, "onset_above_band_gap_eV": 0.2, "onset_of_direct_absorption_at_10_per_μm_eV": 3.4, "direct_absorption_at_589_nm_per_μm": 0, "efficiency_of_an_ideal_solar_cell_0.5_μm_thick_by_direct_absorption_percent": 4.3}, "structure": {"cell": {"a": 9.598, "b": 8.795, "c": 5.267, "beta": 107.02}, "sites": [["Ca", "2a", 0, -0.0012, 0], ["Co", "2a", 0, 0.4107, 0], ["Co", "2b", 0, 0.2102, 0.5], ["Si", "4c", 0.2087, 0.7095, 0.0182], ["Si", "4c", 0.2093, 0.889, 0.5254], ["O", "4c", 0.1135, 0.2172, 0.889], ["O", "4c", 0.1139, 0.3726, 0.3773], ["O", "4c", 0.1345, 0.0532, 0.4419], ["O", "4c", 0.1447, 0.8175, 0.7546], ["O", "4c", 0.15, 0.5402, 0.9626], ["O", "4c", 0.1495, 0.7948, 0.2434]], "relaxed_in": "r²SCAN+U (U = 2.3 eV on Co)", "starting_structure": "a calculated one from the Alexandria database"}, "ground_state": {"method": "r²SCAN+U", "program": "dft", "energy_above_hull_meV_per_atom": 73, "magnetic_order": "ferrimagnetic", "kind_of_order_is_decided_in_this_method": false}, "notes_on_the_results": {"notes": ["Every transition is moved up by 1.37 eV, which makes the least direct gap 2.84 eV, as in HSE06. That is also its band gap.", "The transition across r²SCAN+U's least direct gap, at the zone-boundary point k = (1, 0, −0.5), is weak: its Kane energy 2|p|²/m is 0.01 eV, as a mean over polarisations. No transition at that point up to 3.0 eV higher has a mean Kane energy of 1 eV.", "Some polarisation reaches 1 per μm at 2.97 eV, and at 3.27 eV all of them do, a spread of 0.29 eV. The first polarisation lies at 5° from a and the last along b, 90° apart.", "Up to 10 eV, the mean ε₂, smoothed by 0.1 eV, has peaks of 2.6 at 3.9 eV and 1.3 at 5.9 eV.", "Sunlight (AM1.5G) offers 2.8 mA/cm² above the band gap of 2.84 eV, of which a film 500 nm thick on a mirror, with no reflection at its front, absorbs 1.8. With only the radiative loss of a perfect absorber with that gap, a film's efficiency would be 4.3%."]}, "run_times": {"this_property": ["HSE06 single point with band energies (19 atoms, 36 k-points, bands at 5 k-points, spin-polarised): 71 s on 16 vCPUs (AMD EPYC).", "r²SCAN+U single point with independent-particle optics (19 atoms, 175 k-points, 131 bands, k·p interpolation between the k-points, spin-polarised): 88 s on 16 vCPUs (AMD EPYC).", "r²SCAN+U single point with independent-particle optics (19 atoms, 175 k-points, 1 k-point for the optics, 39 empty bands, spin-polarised): 63 s on 16 vCPUs (AMD EPYC).", "Together these used 59 vCPU-minutes."]}}